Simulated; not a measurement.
{"formula": "CaPdSeO6", "space_group": "P312", "property": "relaxed structure and formation energy", "method": {"name": "r²SCAN", "program": "dft", "known_error": "On oxides and halides in our tests, it missed measured formation enthalpies by 0.07 eV per atom and volumes by 1% on average. Its competing phases and elements may have used one too. Put on one zero, their energies agreed within 0.13 meV per atom in nine of ten, but about one magnetic run in fifty ended in another state."}, "notes": ["A learned potential took the relaxation's first steps, and DFT finished it. No distortion of lower symmetry was looked for, except any that an order of spins or orbitals brings, so the crystal may be unstable against one.", "The hull is built from a list of measured and predicted phases of these elements, in the same method. Most of those were relaxed by a learned potential and then loosely by DFT, which in a few left the potential's cell as it was.", "In our tests the cohesive energies of 22 transition metals missed by 0.4 eV per atom on average, and a compound carries its elements' errors in proportion.", "Our list of phases has no other structure of this formula, so none was compared.", "In our tests on compounds of Rh, Ir, Pd, Pt or Au with oxygen or a halogen, the gap in r²SCAN was typically 30 to 50% narrower than HSE06's, which may itself be too wide."], "structure": {"cell": {"a": 4.998, "c": 5.026}, "sites": [["Ca", "1a", 0, 0, 0], ["Pd", "1d", "1/3", "2/3", 0.5], ["Se", "1f", "2/3", "1/3", 0.5], ["O", "6l", 0.3812, 0.0272, 0.7058]], "relaxed_in": "r²SCAN", "before_relaxation": {"source": "a calculated one from the Alexandria database", "space_group": "P312", "cell": {"a": 5.079, "c": 5.075}, "sites": [["Ca", "1a", 0, 0, 0], ["Pd", "1d", "1/3", "2/3", 0.5], ["Se", "1f", "2/3", "1/3", 0.5], ["O", "6l", 0.3824, 0.0271, 0.7079]]}}, "values": {"formation_energy_eV_per_atom": -1.3, "energy_above_hull_meV_per_atom": 60, "cohesive_energy_eV_per_atom": 4.16, "band_gap_eV": 2.13, "gap_is_direct": false, "least_direct_gap_eV": 2.18, "density_g_per_cm3": 4.91, "volume_Å3_per_atom": 12.08, "magnetic_order": "none", "dimensions_of_bonding": 3, "is_polar": false, "nearest_neighbours_Å": {"Se–O": 1.81, "Pd–O": 1.99, "Ca–O": 2.36}, "neighbours": {"Ca": "6 O at 2.36 Å [CaO₆ octahedron, angles 85 to 99°]", "Pd": "6 O at 1.99 Å [PdO₆ octahedron, angles 76 to 95°]", "Se": "6 O at 1.81 Å [SeO₆ octahedron, angles 86 to 94°]", "O": "1 Se at 1.81 Å, 1 Pd at 1.99 Å (Se–O–Pd 99°) and 1 Ca at 2.36 Å"}, "shortest_distances_of_other_pairs_Å": {"Ca–Pd": 3.83}, "lowest_mixture_of_other_formulas": [{"formula": "CaSeO4", "space_group": "Cmce", "share_of_atoms": 0.667, "formation_energy_eV_per_atom": -1.815, "structure_is_from": "the Materials Project"}, {"formula": "PdO2", "space_group": "Pnnm", "share_of_atoms": 0.333, "formation_energy_eV_per_atom": -0.449, "structure_is_by_analogy": true}], "energy_above_that_mixture_meV_per_atom": 60}, "notes_on_the_results": {"notes": ["Through its 6 O, Ca shares corners with 6 Pd and 6 Se. Through its 6 O, Pd shares edges with 3 Se, and corners with 6 Ca. Through its 6 O, Se shares edges with 3 Pd, and corners with 6 Ca.", "The formation energy is relative to fcc Ca, fcc Pd (ferromagnetic in r²SCAN, unlike the real metal; the moments lower that metal by about 10 meV per Pd atom), trigonal Se and O₂ molecules.", "No moments survive from a start with parallel spins.", "The band gap is indirect, from a point near k = (0.33, 0.33, 0.04) to a point near k = (0.67, −0.33, 0.25). The least direct gap lies at a point near k = (0.67, −0.33, 0.04). Here k is in the reciprocal axes of the conventional cell."]}, "run_times": {"relaxation_and_ground_state": ["The learned potential PET-MAD, first guess at the structure, which DFT may not use (9 atoms): 12 s on 4 vCPUs (AMD EPYC).", "r²SCAN single point, 2 runs (9 atoms): 10 s (96 k-points, spin-polarised) and 13 s (8×8×8 k-mesh) on 4 vCPUs (AMD EPYC).", "r²SCAN relaxation (9 atoms, 96 k-points, 5 steps): 12 s on 4 vCPUs (AMD EPYC).", "r²SCAN single point with band energies, 2 runs (9 atoms, 96 k-points): 7 s (bands at 13 k-points) and 17 s (bands at 97 k-points) on 4 vCPUs (AMD EPYC).", "Together these used 4.7 vCPU-minutes."]}}